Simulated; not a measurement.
{"formula": "CsRbP3", "space_group": "Fmmm", "property": "electric field gradients and quadrupole couplings", "method": {"name": "r²SCAN+rVV10", "program": "dft", "known_error": "In our tests on 74 crystals, 83 quadrupole couplings of various elements lay typically 10% from the measured ones, and within 25% four times in five, though small ones can be far off."}, "notes": ["The gradients are for atoms at rest. Vzz is the tensor's principal value of largest size. A coupling is the size of eQVzz/h, for the isotope's tabulated quadrupole moment Q (Stone, IAEA, INDC(NDS)-0833, 2021). A site's number counts its element's sites in the structure's order."], "caution": "Some of these results are doubtful; see the notes after them.", "values": {"sites": {"Cs": {"Vzz_1e21_V_per_m2": 5.85, "asymmetry": 0.55, "isotope": "133Cs", "quadrupole_coupling_size_MHz": 0.485, "highest_NQR_line_MHz": 0.101}, "Rb": {"Vzz_1e21_V_per_m2": 3.89, "asymmetry": 0.31, "Vzz_axis": "along c", "isotope": "87Rb", "quadrupole_coupling_size_MHz": 12.6, "highest_NQR_line_MHz": 6.38}, "P1": {"Vzz_1e21_V_per_m2": 6.74, "asymmetry": 0.89}, "P2": {"Vzz_1e21_V_per_m2": 6.94, "asymmetry": 0.94}}}, "structure": {"cell": {"a": 8.844, "b": 9.797, "c": 15.369}, "sites": [["Cs", "8f", 0.25, 0.25, 0.25], ["Rb", "8h", 0, 0.224, 0], ["P", "8i", 0, 0, 0.3598], ["P", "16n", 0.2108, 0, 0.4299]], "relaxed_in": "r²SCAN+rVV10", "starting_structure": "a calculated one, made by putting other elements into a structure from the Materials Project or the Crystallography Open Database and relaxing it with the learned potential PET-OMat"}, "ground_state": {"method": "r²SCAN+rVV10", "program": "dft", "energy_above_hull_meV_per_atom": 2, "magnetic_order": "none"}, "notes_on_the_results": {"notes": ["Where the asymmetry is near 1, Vzz's sign and axis say little.", "The remaining notes are on the crystal's structure and ground state.", "At its size, the gap in r²SCAN+rVV10 is typically 20 to 40% too narrow, by our tests, and can be under half the real one."]}, "run_times": {"this_property": ["r²SCAN+rVV10 single point with electric field gradients (10 atoms, 128 k-points): 23 s on 4 vCPUs (Intel Xeon)."]}}